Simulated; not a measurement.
{"formula": "C11H16BNO4", "space_group": "P2_1", "property": "effective masses", "method": {"name": "r²SCAN+rVV10 without spin–orbit coupling or phonons, as the bare bands' conductivity masses, averaged over each edge's carriers at 300 K", "program": "The DFT code and BoltzTraP2 26.3.1"}, "notes": ["A carrier's mass is the harmonic mean over directions.", "The distance to the next band is the least at one k-point, among the states within 0.1 eV of the edge.", "Values are capped at 50 mₑ. A heavier mass is only rough, and the interpolation's noise can make it far too light.", "Coordinates of k are in the reciprocal axes of the conventional cell.", "The remaining notes are on the crystal's structure and ground state.", "In a crystal of molecules, the gap in r²SCAN+rVV10 was typically 35 to 45% narrower than by G₀W₀ in our tests."], "caution": "Some of these results are doubtful; see the notes after them.", "structure": {"cell": {"a": 5.606, "b": 8.918, "c": 11.498, "beta": 92.51}, "sites": [["C", "2a", 0.0022, 0, 0.0548], ["C", "2a", 0.0483, 0.9472, 0.6588], ["C", "2a", 0.0553, 0.8505, 0.563], ["C", "2a", 0.0921, 0.8654, 0.1263], ["C", "2a", 0.129, 0.3478, 0.5221], ["C", "2a", 0.1143, 0.0784, 0.2534], ["C", "2a", 0.1511, 0.5407, 0.3333], ["C", "2a", 0.2369, 0.4773, 0.0104], ["C", "2a", 0.2498, 0.937, 0.2225], ["C", "2a", 0.3246, 0.4424, 0.5123], ["C", "2a", 0.3362, 0.5388, 0.4176], ["H", "2a", 0.058, 0.3053, 0.8377], ["H", "2a", -0.0242, 0.0555, 0.3146], ["H", "2a", 0.0802, 0.2214, 0.1076], ["H", "2a", 0.1323, 0.0311, 0.9911], ["H", "2a", 0.1206, 0.2716, 0.5955], ["H", "2a", 0.1799, 0.6614, 0.8484], ["H", "2a", 0.1621, 0.6144, 0.2587], ["H", "2a", 0.2069, 0.7758, 0.5555], ["H", "2a", 0.1905, 0.7875, 0.0733], ["H", "2a", 0.2263, 0.1696, 0.2872], ["H", "2a", 0.2761, 0.8635, 0.2977], ["H", "2a", 0.4165, 0.0785, 0.8779], ["H", "2a", 0.4241, 0.9659, 0.1898], ["H", "2a", 0.4688, 0.4411, 0.5781], ["H", "2a", 0.49, 0.6114, 0.4096], ["H", "2a", 0.5081, 0.8355, 0.8407], ["B", "2a", 0.2539, 0.9508, 0.7558], ["O", "2a", 0.2515, 0.3628, 0.075], ["O", "2a", 0.2998, 0.0839, 0.8112], ["O", "2a", 0.3723, 0.8203, 0.7832], ["O", "2a", 0.3982, 0.572, -0.0019], ["N", "2a", -0.0068, 0.1272, 0.14]], "relaxed_in": "r²SCAN+rVV10", "starting_structure": "a measured one from the Crystallography Open Database"}, "values": {"electron_mass_mₑ": 2.7, "electron_masses_by_direction_mₑ": {"along a": 1.3, "along b": 3.3, "normal to the ab plane": "over 50"}, "electron_density_of_states_mass_mₑ": 3.3, "effective_density_of_conduction_states_at_300_K_per_cm3": 1.5e+20, "conduction_bottom_at": "zone-boundary point k = (0, 0, 0.5)", "distance_to_the_next_conduction_band_eV": 0.07, "hole_mass_mₑ": 5.0, "hole_masses_by_direction_mₑ": {"along a": 1.8, "along b": 23, "normal to the ab plane": "over 50"}, "hole_density_of_states_mass_mₑ": 6.3, "effective_density_of_valence_states_at_300_K_per_cm3": 4e+20, "valence_top_at": "zone-boundary point k = (0.5, 0, −0.5)", "distance_to_the_next_valence_band_eV": 0.0}, "ground_state": {"method": "r²SCAN+rVV10", "program": "dft", "energy_above_hull_meV_per_atom": 142, "magnetic_order": "none"}, "notes_on_the_results": {"notes": ["Electrons, whose edge lies at the zone-boundary point k = (0, 0, 0.5): 1.27 mₑ along a, 3.30 along b and 110 normal to the ab plane, with a harmonic mean of 2.73. Their density-of-states mass, with all bands and valleys, is 3.28 mₑ. At the edge's own wavevector, the next band lies 0.27 eV higher. Among the states within 0.1 eV of the edge, that vertical distance falls to about 0.07 eV.", "Holes, whose edge lies at the zone-boundary point k = (0.5, 0, −0.5): 1.81 mₑ along a, 23.2 along b and 130 normal to the ab plane, with a harmonic mean of 4.96. Their density-of-states mass, with all bands and valleys, is 6.29 mₑ. At the edge's own wavevector, the next band lies 0.08 eV lower. Among the states within 0.1 eV of the edge, that vertical distance falls to zero.", "The remaining notes are on the crystal's structure and ground state.", "Its volume ends 7% smaller than in the measured structure from which it began. The calculation leaves out thermal and zero-point expansion."], "on_the_method": {"known_error": "We have no test on crystals of molecules or on bands as narrow as its holes', whose masses depend strongly on the functional, and whose real carriers often hop as small polarons."}}, "run_times": {"this_property": ["r²SCAN+rVV10 single point with band energies, 5 runs (66 atoms, 16 k-points): from 39 s (bands at 33 k-points) to 2.4 min (bands at 320 k-points) on 16 vCPUs (Intel Xeon), summing to 8.2 min.", "BoltzTraP2, band interpolation and Boltzmann transport (66 atoms, 8 bands, 290 irreducible k-points): 3 s on 4 vCPUs (AMD EPYC).", "Together these used 2.2 vCPU-hours."]}}